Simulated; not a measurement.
{"reaction": "CBr3 → CBr2 + Br", "what": "Loss of Br from carbon tribromide as a radical, in the gas", "about": "Each species is calculated as one uncharged molecule in vacuum, in its lowest form found, whatever its form in a real solid, liquid or vapour. Molecules are chosen to fill series, and some have never been made.", "series": ["Loss of Br from MBr3 as a radical, in the gas", "Loss of X from CX3 as a radical, in the gas", "Loss of Br from CBrₙ as a radical, in the gas"], "method": {"program": "The DFT code, in Gaussian basis sets, with all electrons and scalar relativity (X2C).", "structures": "Shapes, conformers and spins were searched with the learned potential OrbMol-v2. The lowest few of each spin were then relaxed in PBE0-D3(BJ), which also gave the harmonic vibrations. That used x2c-TZVPPall on C and H, and the energies' basis on other atoms.", "energies": "Single points on those structures, each with a search for lower electronic states, in x2c-TZVPPall (quadruple zeta from K on) with added diffuse functions, and with no counterpoise correction. Open shells are unrestricted, and so is a singlet where that lowers it. Each species has the spin that is lowest in ωB97M-V, which is the main method. ωB97M(2) is a double hybrid.", "CCSD(T)": "On restricted Hartree–Fock orbitals, in x2c-TZVPPall, plus MP2's change on going to x2c-QZVPPall with added diffuse functions. Hf to Hg instead have cc-pwCVTZ-PP and cc-pwCVQZ-PP, with core potentials. The valence is correlated, with any shells just under it, and the rest is frozen. It isn't extrapolated to a complete basis.", "thermal_terms": "An ideal gas at 1 bar, of rigid rotors with PBE0-D3(BJ)'s unscaled harmonic vibrations. The entropy of modes under about 100 cm⁻¹ is damped by Grimme's formula. Only one conformer counts, so entropies and free energies of floppy molecules are rough. All the methods share these terms, and the spin–orbit shift.", "charges_and_bond_orders": "Intrinsic charges and spin populations come from the DFT code's own form of intrinsic atomic orbitals, and bond orders are Wiberg–Mayer indices in similar orbitals.", "spin_orbit_coupling": "Only degenerate radicals' first-order lowering is counted, from their PBE0 orbitals, or for a free atom from the DFT code's built-in PBE atom."}, "check_against_measurements": "On 36 measured main-group bond enthalpies (nearly all to H, halogens or alkyls, and none of them to Ga or In), ωB97M-V is off by a mean of 10 kJ/mol (3.1%), and passes the marks that were set beforehand. Its changes between like molecules are 18% off, and 40 of the 40 clear ones have the right sign. The other methods' mean errors are PBE0-D3(BJ) 4.7% on 39, r²SCAN-D4 5.4% on 39, ωB97M(2) 3.3%, CCSD(T) 3.3% on 38. Cases that the two ωB97M functionals were probably fitted to don't count for those.", "check_of_the_search": "Of 139 random reactions that were searched again, with 2.5 times the effort and other random starts, 0 of 263 species and 2 of 32 saddles came out over 4 kJ/mol lower. The largest fall in a barrier was 41 kJ/mol (13%). The reaction enthalpies moved by a mean of 0.1 kJ/mol (0.04%). That leaves out 1 whose repeat hadn't ended.", "doubts": ["Some of these results are doubtful; see the notes after them."], "products_less_reactants": {"enthalpy_at_298_K_kJ_per_mol": {"ωB97M-V": 217.4, "PBE0-D3(BJ)": 244.9, "r²SCAN-D4": 239.0, "ωB97M(2)": 227.7, "CCSD(T)": 217.0}, "agreement": "The 5 values agree on its sign. They span 28 kJ/mol, or 13% of ωB97M-V's.", "its_parts_kJ_per_mol": {"ωB97M-V electronic energy": 236.5, "spin–orbit shift": -15.4, "PBE0-D3(BJ) zero-point energy": -6.1, "heating to 298 K": 2.4}, "PBE0-D3(BJ)_entropy_at_298_K_J_per_mol_K": 127, "ωB97M-V_Gibbs_energy_at_1_bar_kJ_per_mol": {"298 K": 180, "500 K": 154, "700 K": 128}, "D3(BJ)_dispersion's_part_of_PBE0's_value_kJ_per_mol": 7.2}, "the_broken_bond_in_PBE0-D3(BJ)": {"ligand": "Br", "distances_Å": {"C–Br": 1.862}, "bond_order": 1.12, "relaxed_force_constant_N_per_m": 281, "ligand's_intrinsic_charge_e": 0.11, "ligand's_Bader_charge_e": 0.04, "electronic_energy_to_part_the_unrelaxed_fragments_kJ_per_mol": 267, "their_relaxation_afterwards_kJ_per_mol": {"the rest": -4, "the ligand": 0}}, "ceilings_on_the_rate": {"method": "A rough ceiling, as no path was searched: the equilibrium constant, times the rate at which the two products would rejoin if every collision of hard spheres 5 Å across did so, and at most kT/h. A barrier to rejoining, a change of spin or the need to line up makes the real rate lower, perhaps by powers of ten. It's the forward rate alone, in the high-pressure limit, so a small molecule at a reactor's pressure can be far slower, and a surface far faster. The rates aren't checked against measurements, and an error of 10 kJ/mol changes one 8-fold at 300 °C. The methods share their entropies, whose error can be tenfold too, and isn't in the spread.", "200 °C": {"log10_of_the_rate_per_s": {"ωB97M-V": -7.6, "PBE0-D3(BJ)": -10.7, "r²SCAN-D4": -10.0, "ωB97M(2)": -8.8, "CCSD(T)": -7.6}, "spread_across_methods_in_powers_of_ten": 3.1, "in_ωB97M-V": {"set_by": "the products' parting", "ΔH_kJ_per_mol": 217, "log10_of_the_prefactor_of_exp(−ΔH/RT)_per_s": 16.4}}, "300 °C": {"log10_of_the_rate_per_s": {"ωB97M-V": -3.5, "PBE0-D3(BJ)": -6.0, "r²SCAN-D4": -5.5, "ωB97M(2)": -4.4, "CCSD(T)": -3.5}, "spread_across_methods_in_powers_of_ten": 2.5, "in_ωB97M-V": {"set_by": "the products' parting", "ΔH_kJ_per_mol": 217, "log10_of_the_prefactor_of_exp(−ΔH/RT)_per_s": 16.3}}, "400 °C": {"log10_of_the_rate_per_s": {"ωB97M-V": -0.6, "PBE0-D3(BJ)": -2.7, "r²SCAN-D4": -2.3, "ωB97M(2)": -1.4, "CCSD(T)": -0.5}, "spread_across_methods_in_powers_of_ten": 2.2, "in_ωB97M-V": {"set_by": "the products' parting", "ΔH_kJ_per_mol": 217, "log10_of_the_prefactor_of_exp(−ΔH/RT)_per_s": 16.3}}}, "species": [{"species": "CBr3", "name": "carbon tribromide", "formula": "CBr3", "spin": "doublet", "⟨S²⟩_in_ωB97M-V": 0.755, "starts_relaxed": {"by the learned potential": 16, "by DFT, until clearly higher": 3}, "in_PBE0-D3(BJ)": {"bonds_to_the_centre": [{"ligand": "Br", "count": 3, "distances_Å": {"C–Br": 1.862}, "bond_order": 1.12, "relaxed_force_constant_N_per_m": 281, "ligand's_intrinsic_charge_e": 0.11}], "angles_degrees": {"Br–C–Br": [117]}, "centre's_charge_e": {"intrinsic": -0.32, "Bader": -0.11}, "centre's_intrinsic_spin_population": 0.77, "dipole_moment_D": 0.19, "highest_filled_level_eV": -6.39, "orbital_gap_eV": 3.74, "zero_point_energy_kJ_per_mol": 14.8, "entropy_at_298_K_J_per_mol_K": 337, "strongest_harmonic_infrared_bands_[cm⁻¹,km/mol]": [[238, 1], [329, 1], [793, 253]], "atoms_Å": "C 0.000 0.000 0.000; Br 1.861 0.008 0.072; Br -0.795 -0.764 -1.500; Br -0.894 1.416 0.815"}}, {"species": "CBr2", "name": "carbon dibromide", "formula": "CBr2", "spin": "singlet", "spins_tried": ["singlet", "triplet"], "starts_relaxed": {"by the learned potential": 18, "by DFT, until clearly higher": 6}, "in_PBE0-D3(BJ)": {"bonds_to_the_centre": [{"ligand": "Br", "count": 2, "distances_Å": {"C–Br": 1.875}, "bond_order": 1.36, "relaxed_force_constant_N_per_m": 243, "ligand's_intrinsic_charge_e": 0.15}], "angles_degrees": {"Br–C–Br": [110]}, "centre's_charge_e": {"intrinsic": -0.3, "Bader": 0.01}, "dipole_moment_D": 1.11, "highest_filled_level_eV": -7.37, "orbital_gap_eV": 3.9, "zero_point_energy_kJ_per_mol": 8.7, "entropy_at_298_K_J_per_mol_K": 289, "strongest_harmonic_infrared_bands_[cm⁻¹,km/mol]": [[192, 1], [586, 4], [676, 302]], "atoms_Å": "C 0.000 0.000 0.000; Br -1.738 -0.592 0.381; Br 0.856 -1.213 -1.145"}}, {"species": "Br", "name": "bromine atom", "formula": "Br", "smiles": "[Br]", "spin": "doublet", "⟨S²⟩_in_ωB97M-V": 0.752}], "notes_on_the_results": {"doubts": ["The DFT code warned of CBr2 in r²SCAN-D4 (unstable start), so that method's value is less sure."]}, "run_times": ["search over shapes, conformers and spins, with the learned potential OrbMol-v2, 2 runs (3 to 4 atoms): 17 to 23 s each on 4 vCPUs (AMD EPYC).", "PBE0-D3(BJ) relaxations and vibrations, in the DFT code, 3 runs (1 to 4 atoms): 7 to 346 s each on 4 vCPUs (AMD EPYC, Intel Xeon).", "single points in four functionals, with PBE0's charges and bond orders, in the DFT code, 3 runs (1 to 4 atoms): 12 to 72 s each on 4 vCPUs (AMD EPYC, Intel Xeon).", "CCSD(T) in a triple-zeta basis, and MP2 in a quadruple-zeta one, in the DFT code, 2 runs (3 to 4 atoms): 14 to 101 s each on 8 vCPUs (AMD EPYC).", "CCSD(T) in a triple-zeta basis, and MP2 in a quadruple-zeta one, in the DFT code (1 atoms): 4 s on 4 vCPUs (AMD EPYC).", "PBE0-D3(BJ) single points of the two unrelaxed fragments, in the DFT code (3 atoms): 19 s on 4 vCPUs (AMD EPYC)."]}